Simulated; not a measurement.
{"formula": "C7H7CuNO6", "space_group": "C2/c", "property": "magnetic ordering temperature, exchange couplings and magnons", "method": {"name": "r²SCAN+rVV10 fit to collinear orders' energies, with a classical Monte Carlo", "program": "The DFT code and UppASD 6.0.2", "known_error": "Our tests had too few crystals with such spins to give its error."}, "notes": ["These values belong to the calculated collinear order, which may well not be the real one, and another order would have others.", "The couplings are from the energies of collinear orders, with the relaxed crystal held. 16 runs were made, in cells of up to 88 atoms. The k-meshes have 12 to 24 points.", "This fit gave KCuF₃ five times its measured temperature, so with spins on Cu its temperatures may be far too high.", "The model leaves out anisotropy, which can hold a collinear order against a small gain.", "The Curie–Weiss temperature is much rougher than an ordering temperature, and can have the wrong sign where couplings compete.", "A coupling's neighbours are the number of such pairs that an atom of its first site has, on average.", "With the same couplings, quantum spins S would have mean-field and Curie–Weiss temperatures (S + 1)/S times as large as these classical ones.", "The remaining notes are on the crystal's structure and ground state.", "r²SCAN binds monovalent Cu in oxides too weakly against divalent Cu and the metal, by about 0.1 eV for each Cu atom in our test against measurement. So it makes Cu₂O unstable against CuO and Cu, though the real one is stable.", "Without a U, the gap in r²SCAN+rVV10 of a compound with moments on an open d shell can be several times too narrow.", "r²SCAN+rVV10 can choose the wrong magnetic order, or give one to a crystal that really has none."], "caution": "Some of these results are doubtful; see the notes after them.", "values": {"curie_temperature_K": null, "mean_field_temperature_K": null, "curie_weiss_temperature_K": -4.1, "model_keeps_the_order": false, "magnon_bandwidth_meV": null, "mean_spins_with_what_they_induce_μB": {"Cu": 1.0}, "chief_couplings": [{"pair": "Cu–Cu", "distance_Å": 5.14, "neighbours": 2, "J_meV": -0.15}, {"pair": "Cu–Cu", "distance_Å": 5.66, "neighbours": 2, "J_meV": 0.01}, {"pair": "Cu–Cu", "distance_Å": 6.84, "neighbours": 2, "J_meV": -0.24}, {"pair": "Cu–Cu", "distance_Å": 7.76, "neighbours": 4, "J_meV": -0.06}, {"pair": "Cu–Cu", "distance_Å": 8.67, "neighbours": 2, "J_meV": -0.03}]}, "structure": {"cell": {"a": 10.082, "b": 11.804, "c": 6.843, "beta": 105.83}, "sites": [["N", "4e", 0, 0.1606, 0.25], ["H", "4e", 0, 0.8343, 0.25], ["H", "8f", -0.0773, 0.4056, 0.8874], ["H", "8f", 0.1096, 0.2746, 0.6004], ["H", "8f", 0.1959, 0.1532, 0.2147], ["Cu", "4e", 0, 0.3376, 0.25], ["C", "4e", 0, 0.926, 0.25], ["C", "8f", 0.1108, 0.1028, 0.2336], ["C", "8f", 0.1167, 0.0148, 0.7389], ["C", "8f", 0.2438, 0.0778, 0.7297], ["O", "8f", 0.0406, 0.3342, 0.5428], ["O", "8f", 0.1444, 0.4761, 0.2484], ["O", "8f", 0.2345, 0.1825, 0.7005]], "relaxed_in": "r²SCAN+rVV10", "starting_structure": "a measured one from the Crystallography Open Database"}, "ground_state": {"method": "r²SCAN+rVV10", "program": "dft", "energy_above_hull_meV_per_atom": 157, "magnetic_order": "ferromagnetic", "kind_of_order_is_decided_in_this_method": false}, "notes_on_the_results": {"notes": ["They are fitted to E = −Σ J e·e over pairs of unit vectors, so a positive J favours parallel spins. There are 7 couplings, out to 9.4 Å, which take in those of longer bonds. Of the couplings, 2 are too small to tell from none, and taken as none. The fit misses the energies by 0.01 meV per spin, where those energies span 0.88 meV per spin. One of the orders lies 0.87 meV per spin below the calculated order.", "All of one atom's couplings add up to: Cu −1.05 meV.", "Cooled in UppASD, the model ends in a spiral with a period of about 9.2 Å, 0.90 meV per spin below this order. In that state the Cu–Cu pairs at 6.84 Å that are parallel in this order have a mean cosine of −0.94, and the Cu–Cu pairs at 7.76 Å that are parallel in this order have a mean cosine of −1.00.", "In a classical Monte Carlo (UppASD) the cooled state orders at 1.7 K, against 2.9 K in mean field. Since that state isn't the collinear order that was calculated, neither of its temperatures is given as a value.", "The remaining notes are on the crystal's structure and ground state.", "Its volume ends 10% smaller than in the measured structure from which it began. The calculation leaves out thermal and zero-point expansion.", "The magnetic order is undecided, since the lowest states are too close to rank with confidence.", "The gap depends on the order: in r²SCAN+rVV10 and on the same k-points, another state, with opposed spins and no net moment, has a gap that is 0.14 eV wider."]}, "run_times": {"this_property": ["r²SCAN+rVV10 single point, 16 runs (spin-polarised): from 10 s (44 atoms, 24 k-points) to 28 s (88 atoms, 18 k-points) on 16 vCPUs (AMD EPYC), summing to 5.5 min.", "UppASD, classical Heisenberg Monte Carlo temperature scan with the model's ground state (2 spins and 12 couplings per cell, supercells of some thousands of spins): 25 s on 16 vCPUs (AMD EPYC).", "Together these used 95 vCPU-minutes."]}}